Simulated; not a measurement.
{"step": "MoO(HCl)(NH)Cl2* → MoO(NH)Cl2* + HCl*", "face": "β-Mo₂N(001)", "about": "Part of a network of reactions for the thermal atomic layer deposition of Mo2N on itself. In rev-vdW-DF2 it had the lowest surface energy of 12 endings with the film's own formula, of 8 low-index faces that aren't polar, each in its smallest cell. In rev-vdW-DF2's tests of this slab with Cl, CO and an adatom, a finer k-mesh than the energies' moved an energy of adsorption by up to 0.03 eV (1.3%), a wider cell (where the site was the same) by 0.01 eV (0.4%), and more held layers by 0.01 eV (0.6%), where the percentages are of those energies' mean size. In rev-vdW-DF2 3.5% of the bulk crystal's phonon modes are imaginary, down to 125i cm⁻¹, so it may distort, though this slab didn't. By that functional's static energies this ending would take up more N wherever the film is stable, so a lone fragment here binds to a face that would probably be partly covered. Vibrations are taken on a rigid slab, so by the reduced mass the stretch of a bond to one of its N, other than H's, can be a quarter or more too low. The film is taken to be this form of the crystal, though it may grow in another, or be amorphous.", "method": "Plane-wave PAW DFT in our DFT code. rev-vdW-DF2 made the structures and vibrations, from starts that learned potentials proposed, and r²SCAN+rVV10, optB88-vdW and RPBE are single points on those structures. optB88-vdW is close kin to rev-vdW-DF2, so their agreement shows little, and RPBE has no dispersion, so it binds large fragments too weakly. A star marks what is adsorbed. Each fragment is alone in its cell on a clean face, where a film that grows is crowded and rough. Energies are electronic, with no zero-point energy unless they say so. The slab is Mo72N36, with its lowest 72 atoms held, in a cell of 1.08 nm² by 30 Å, with a dipole correction. Its k-mesh is 2×2 shifted for structures and 3×3 shifted for energies, which are extrapolated from a Gaussian smearing of 0.2 eV. Each energy had a search for lower electronic states. rev-vdW-DF2's also tested for a magnet, and the other methods have spin only where it found one. Wavenumbers are with the slab held still, so by the reduced mass the stretch of a bond to one of its atoms is too low, by up to about half where that atom is much the lighter. Reactants and products are each at their lowest found, and apart, from runs that aren't among those timed here. Atoms count as bonded within 1.22 times the sum of their covalent radii plus 0.1 Å, and hollows of different stacking aren't told apart.", "search": "The learned potential PET-MAD began 18 scans and 40 guesses with the bonds half made, and refined the lowest, which it also tried at 24 other places. Another learned potential climbed from 32 copies of the lowest tops. DFT tried 3 of the lowest paths, and a lower one may exist. Moves between sites and conformers are taken to be faster than the step. One calculator jumped between all these structures, which is the likely cause of any warning on its trajectory's energy.", "known_errors": ["Against 15 barriers of small molecules on Ru, Rh, Ir and NiAl, derived from measurements (three are those of functionals that match molecular beams, one of them RPBE), the mean absolute error was 0.41 eV (46% of the mean size) in rev-vdW-DF2, 0.50 (55%) in r²SCAN+rVV10, 0.35 (39%) in optB88-vdW and 0.16 (18%) in RPBE. On average rev-vdW-DF2 put the 7 from the gas 0.56 eV (77%) too low, the 5 splittings on the surface 0.29 eV (31%) too low and the 3 recombinations 0.28 eV (22%) too high. In rev-vdW-DF2, 29 differences between them of over 0.2 eV (0.87 on average) were 58% off, and 86% had the right sign. So rev-vdW-DF2 missed our pass mark (0.2 eV and 25%, with differences under 50% off and 85% right in sign). RPBE met it. Trends between faces are barely tested. No measured case had a halogen, a precursor or a large ligand, or was on Mo or a silicide.", "In all 26 whole reactions that were checked against tabulated enthalpies (of metal halides, carbonyls and RuO₄), all four methods put the way from the gaseous precursor to the film too far uphill, by a mean 1.6 to 1.9 eV a molecule (47% to 57% of the mean size). Their spread doesn't show this error, and how it's shared among the steps is unknown.", "A random 162 steps were searched again on PET-MAD alone, about three times as hard and from another seed. In rev-vdW-DF2 its top was over 0.1 eV lower (about 14% of a typical barrier) in 24, and that much higher in 11. Only 10 of the lower ones were converged saddles that lead to the products, and those were at most 0.5 eV lower.", "As a test of the program alone, VASP made r²SCAN+rVV10 single points on the same structures for 1099 steps of smaller fragments without spin. Its barriers differed from our DFT code's by a mean 0.004 eV (0.6% of their mean size), and by at most 0.03."], "outcome": "On the lowest proposed path DFT couldn't converge this step's saddle, so the barrier is only an estimate, which may be too high or too low. The top is no stationary point: DFT relaxed it with its reacting coordinates held where PET-MAD's path was highest, and with springs on any other bond within the adsorbate that was about to part. ", "reaction_energy_eV": {"rev-vdW-DF2": -0.08, "r²SCAN+rVV10": -0.07, "optB88-vdW": -0.08, "RPBE": 0.06, "range": "0.14 eV, of values near zero (0.01 eV without RPBE)", "signs": "differ, but only by RPBE's"}, "in_rev-vdW-DF2": {"apart": {"MoO(HCl)(NH)Cl2*": "Mo to 4 Mo; Cl to 1 Mo (×2); N to 1 Mo; O to 1 Mo", "MoO(NH)Cl2*": "Mo to 4 Mo; Cl to 1 Mo (×2); N to 1 Mo; O to 1 Mo", "HCl*": "Cl to 1 Mo"}, "at_the_top": {"bonds_to_the_slab_Å": {"Mo1–Mo(s)": [2.71, 2.79, 2.92, 2.98], "Cl4–Mo(s)": [2.46], "Cl5–Mo(s)": [2.49], "N6–Mo(s)": [1.99], "O8–Mo(s)": [1.97]}, "own_bonds_Å": {"Cl2–H3": 1.3, "Mo1–Cl4": 2.51, "Mo1–Cl5": 2.54, "Mo1–N6": 1.89, "N6–H7": 1.02, "Mo1–O8": 1.86}, "bader_charge_e": -1.52, "bader_charges_e": {"Mo1": 1.38, "Cl2": -0.3, "H3": 0.29, "Cl4": -0.57, "Cl5": -0.6, "N6": -1.14, "H7": 0.38, "O8": -0.95}, "work_function_eV": {"clean": 4.15, "with_it": 4.83}, "d_band_centre_of_the_bonded_atoms_when_clean_eV": -0.3, "largest_move_of_a_slab_atom_Å": 0.14, "wavenumbers_cm-1": "13i 26 54 97 100 124 157 176 179 195 210 219 252 264 276 298 388 434 499 659 696 751 2757 3390", "structure_Å": "Mo1 0.00 0.00 1.75; Cl2 -2.11 0.09 5.57; H3 -2.40 0.54 4.38; Cl4 -1.83 -1.66 2.20; Cl5 -1.84 1.68 2.26; N6 1.25 1.42 1.78; H7 1.76 1.89 2.53; O8 1.21 -1.42 1.82; Mo(s) -1.65 -1.48 -0.25; Mo(s) 1.31 1.48 -0.21; Mo(s) -1.62 1.44 -0.21; Mo(s) 1.28 -1.46 -0.15"}}, "notes": ["In RPBE the top lies below the reactants or the products, so the barrier is only the rise to the higher of those."], "notes_on_the_results": {"doubts": ["The minimum just after the top lies 0.27 eV below the products apart, so the way back from there is that much higher."]}, "run_times": ["a search for a fragment's poses with the learned potential PET-MAD (116 atoms): 1,134 s on 16 vCPUs (AMD EPYC).", "a search for a step's saddles with the learned potential PET-MAD (116 atoms): 2,176 s on 16 vCPUs (Intel Xeon).", "rev-vdW-DF2 search for a saddle and its ends in our DFT code, with the learned potential PET-MAD choosing the steps, 2 runs (116 atoms): 580 to 4,297 s each on 16 vCPUs (Intel Xeon).", "rev-vdW-DF2 relaxation of a slab in our DFT code (108 atoms): 56 s on 16 vCPUs (AMD EPYC).", "rev-vdW-DF2 single point on a slab in our DFT code, with a search for lower electronic states, 3 runs (108 to 116 atoms): 44 to 1,062 s each on 16 vCPUs (AMD EPYC, Intel Xeon).", "r²SCAN+rVV10 single point on a slab in our DFT code, with a search for lower electronic states, 2 runs (108 to 116 atoms): 206 to 226 s each on 16 vCPUs (AMD EPYC).", "optB88-vdW single point on a slab in our DFT code, with a search for lower electronic states, 2 runs (108 to 116 atoms): 102 to 107 s each on 16 vCPUs (Intel Xeon).", "RPBE single point on a slab in our DFT code, with a search for lower electronic states, 2 runs (108 to 116 atoms): 54 to 61 s each on 16 vCPUs (AMD EPYC).", "searches for saddles and their ends with a learned potential, and not DFT (116 atoms): 31 s on one shared H100.", "rev-vdW-DF2 force constants of an adsorbate by finite differences in our DFT code, 2 runs (116 atoms): 630 to 727 s each on 16 vCPUs (AMD EPYC, Intel Xeon)."]}